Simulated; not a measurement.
{"formula": "NbRh4Pt4", "space_group": "I4/mmm", "property": "optical response and colour of a metal", "method": {"name": "r²SCAN", "program": "dft", "known_error": "In our tests on 21 metals, its reflectance near 633 nm missed the measured one by 4 percentage points in the median, but by 19 to 28 in copper, TiN and AuAl₂, and in an earlier test by 38 in VN."}, "notes": ["The spectrum is that of independent particles, without local fields or spin–orbit coupling. The free electrons' damping isn't calculated, but taken as 0.1 eV. The transitions between bands are smeared by 0.1 eV, and their lifetimes, which would smooth peaks and dips, are left out.", "A reflectance is a flat surface's at normal incidence, and the colour is that of its mirror reflection in daylight. They and ε are means over polarisations. The film is free-standing and has that mean ε, and the sunlight is AM1.5G. The sphere is far smaller than the wavelength, and a value for a range is a mean over photon energy. The dip is the lowest clear local minimum from 390 to 750 nm, and its place is only rough.", "The lowest plasmon is taken as the first energy at which ε₁ rises through zero with an ε₂ under 2, or under 5 if that zero is sharp."], "structure": {"cell": {"a": 8.225, "c": 3.918}, "sites": [["Nb", "2a", 0, 0, 0], ["Rh", "8i", 0.3332, 0, 0], ["Pt", "8h", 0.3349, 0.3349, 0]], "relaxed_in": "r²SCAN", "starting_structure": "a guess, made by putting other elements into another crystal's structure, and relaxing or resizing it with learned potentials"}, "values": {"unscreened_plasma_energy_of_free_electrons_eV": 5.5, "polarisation_of_plasmon_and_onset": "none, as they are those of the mean ε", "lowest_plasmon_eV": null, "interband_onset_eV": null, "reflectance_percent": {"450 nm": 69, "550 nm": 68, "633 nm": 67, "650 nm": 67}, "permittivity_at_633_nm": {"ε1": -7.3, "ε2": 37}, "dip_in_reflectance": {"wavelength_nm": 610, "reflectance_percent": 66}, "interband_ε2": {"0.5 eV": 120, "0.75 eV": 95, "1 eV": 71, "1.25 eV": 49, "1.5 eV": 38, "2 eV": 37, "3 eV": 23, "5 eV": 5.9}, "plasmonic_quality_−ε1/ε2_at_633_nm": 0.2, "colour_CIELAB": {"L*": 86, "a*": -1, "b*": -1, "C*": 1}, "sunlight_absorbed_by_an_opaque_piece_percent": 28, "daylight_through_a_10_nm_film_percent": 10, "width_of_hyperbolic_range_eV": 0.0, "absorption_of_a_small_sphere_in_water_um2_per_um3": {"400 to 700 nm": 7.9, "700 to 1350 nm": 2.9}, "mean_interband_ε2_from_800_to_2500_nm": 71}, "ground_state": {"method": "r²SCAN", "program": "dft", "energy_above_hull_meV_per_atom": 0, "magnetic_order": "none"}, "notes_on_the_results": {"notes": ["The mean ε₁ first rises through zero at 9.00 eV, but with an ε₂ of 2.8 that is too damped to count as a plasmon. With such a loss a zero counts only if its width is under a fifth of its energy, and this one's width is 5.09 eV. The mean ε has no plasmon up to 24 eV.", "The mean ε₂ of the transitions between bands is already over 1 at 0.3 eV, the lowest energy that is looked at, so no onset is given.", "At 633 nm, depending on the polarisation, it reflects 66% across c and 69% along c, a contrast of 3 points.", "The absorption of a small sphere of it in water has no strong, clear peak between 0.5 and 5 eV, but rises to 70 μm² per μm³ by 5 eV. The sphere's plasmon needs ε₁ near −3.5 and a small ε₂."]}, "run_times": {"this_property": ["r²SCAN single point with independent-particle optics (9 atoms, 648 k-points, 167 bands, k·p interpolation between the k-points): 3.9 min on 4 vCPUs (Intel Xeon)."]}}